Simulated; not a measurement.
{"formula": "PtP2O6", "space_group": "Pmna", "property": "spin–orbit splittings at the band edges", "method": {"name": "r²SCAN with spin–orbit coupling", "program": "dft", "known_error": "In our tests on 11 semiconductors with no atom heavier than tellurium, r²SCAN's split-off energies were typically 5% under the measured ones (in Carrier and Wei, arXiv:cond-mat/0403409), while its gaps are usually too narrow, and its spin splittings have had only one test against measurement (Sakano et al., arXiv:1205.3005)."}, "notes": ["The bands, and so the gap, were made self-consistent with spin–orbit coupling, with no atom moved.", "The crystal has an inversion, which with time reversal keeps every level twofold, so no band's spins are split.", "Coordinates of k are in the reciprocal axes of the conventional cell.", "The remaining notes are on the crystal's structure and ground state.", "In our tests on compounds of Rh, Ir, Pd, Pt or Au with oxygen or a halogen, the gap in r²SCAN was typically 30 to 50% narrower than HSE06's, which may itself be too wide.", "With spin–orbit coupling a gap in r²SCAN is usually too narrow, so it needn't be nearer the real one than the gap without."], "structure": {"cell": {"a": 12.47, "b": 4.584, "c": 4.286}, "sites": [["Pt", "2a", 0, 0, 0], ["P", "4f", 0.1723, 0.5, 0], ["O", "4g", 0.25, 0.3531, 0.25], ["O", "8i", 0.114, 0.264, 0.8277]], "relaxed_in": "r²SCAN", "starting_structure": "a guess, made by putting other elements into another crystal's structure, and relaxing or resizing it with learned potentials"}, "values": {"r²SCAN_gap_without_the_coupling_eV": 2.9, "r²SCAN_gap_with_the_coupling_eV": 2.68, "valence_top_at": "zone-boundary point k = (0.5, 0, 0.5)", "conduction_bottom_at": "Γ", "valence_spin_splitting_meV": 0, "valence_spin_splitting_coefficient_α_eV_Å": 0, "conduction_spin_splitting_meV": 0, "conduction_spin_splitting_coefficient_α_eV_Å": 0}, "ground_state": {"method": "r²SCAN", "program": "dft", "energy_above_hull_meV_per_atom": 0, "magnetic_order": "none"}, "notes_on_the_results": {"notes": ["Without the coupling, neither edge is a threefold level that lies clear of the other bands, so no split-off energy is given."]}, "run_times": {"this_property": ["r²SCAN+SOC single point with band energies (18 atoms, 40 k-points, with a search for the band edges over many further k-points): 14 s on 16 vCPUs (AMD EPYC)."]}}